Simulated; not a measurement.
{"formula": "Mg5AuGa2", "space_group": "Pbam", "property": "orbital make-up of the electronic states", "method": {"name": "r²SCAN, with Löwdin's projections of the states", "program": "our DFT code", "known_error": "In our tests on 61 crystals, our DFT code and VASP agreed within 0.05 eV on a centre and 1 point on a share nine times in ten, but another choice of orbitals often changes a share by 10 to 60% of itself, and typically moves a centre by 0.1 eV, or by 0.3 for an early metal's d and 0.7 for a metal's p."}, "notes": ["Our DFT code projects the states on free atoms' orbitals, made orthogonal by Löwdin's method, and our own script averages over energy, so counts and shares are approximate.", "A shell's centre is the mean energy of the middle 80% of its filled states, over all its element's atoms, and its marks are the means around their 10% and 90% points. Its count includes its share of the bonds, so a formally empty shell has one too.", "Energies are from the Fermi level, and states are counted down to −12 eV, or −17 for Ga 4s and Ga 4p. A shell may have gaps between its marks, so its centre is a mean and needn't be a level. Weight in a distant band can pull a mark far out, and the centre too.", "Densities of states are of both spins, and are converged to about 5%, except beside narrow peaks and in dips. Those at the Fermi level are averaged over about 0.1 eV, so beside a steep edge they take in its tail.", "These states are calculated without spin–orbit coupling, which would split Au 5d."], "caution": "Some of these results are doubtful; see the notes after them.", "values": {"filled_shells": {"Au 5d": {"electrons_per_atom": 9.8, "centre_eV": -5.25, "lower_mark_eV": -5.7, "upper_mark_eV": -4.6}, "Ga 4s": {"electrons_per_atom": 1.7, "centre_eV": -6.1, "lower_mark_eV": -8.4, "upper_mark_eV": -2.0}, "Ga 4p": {"electrons_per_atom": 3.3, "centre_eV": -2.57, "lower_mark_eV": -5.9, "upper_mark_eV": -0.5}}, "states_at_the_fermi_level_per_eV_per_atom": 0.31, "mean_states_per_eV_per_atom_in_ranges_from_the_fermi_level": {"−1.5 to 0 eV": 0.33, "−0.3 to 0 eV": 0.32, "0 to 0.3 eV": 0.32, "0 to 1.5 eV": 0.32}, "shares_at_the_fermi_level_percent": {"Ga 4p": 49, "Ga 4s": 6, "Au 5d": 2, "the rest": 43}, "states_at_the_fermi_level_per_eV_per_atom_of_its_element": {"Au 5d": 0.044, "Ga 4s": 0.07, "Ga 4p": 0.62}}, "structure": {"cell": {"a": 5.956, "b": 11.452, "c": 4.517}, "sites": [["Mg", "2a", 0, 0, 0], ["Mg", "4g", 0.1233, 0.2684, 0], ["Mg", "4h", 0.1669, 0.6022, 0.5], ["Au", "2c", 0, 0.5, 0], ["Ga", "4h", 0.1337, 0.8532, 0.5]], "relaxed_in": "r²SCAN", "starting_structure": "a calculated one from the Alexandria database"}, "ground_state": {"method": "r²SCAN", "program": "our DFT code", "energy_above_hull_meV_per_atom": 48, "magnetic_order": "none"}, "notes_on_the_results": {"notes": ["Within 1.5 eV of the Fermi level the density of states, per eV and atom and averaged over about 0.1 eV, is highest (0.37) at the upper end of that range. Within 1.5 eV of the Fermi level it is lowest (0.26) at +1.30 eV.", "The rest of the states lies in shells that aren't named, such as most elements' outer s, or in no orbital, as between the atoms. At the Fermi level it is so large that the named shells are a poor description. Most metals' empty p shells aren't projected on, so their neighbours' counts and shares take in part of that weight."]}, "run_times": {"this_property": ["Our DFT code, r²SCAN single point with density of states (16 atoms, 144 k-points, 990-point k-mesh for the density of states): 42 s on 16 vCPUs (AMD EPYC)."]}}